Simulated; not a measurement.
{"formula": "BaGaSn", "space_group": "P3m1", "property": "electric field gradients and quadrupole couplings", "method": {"name": "r²SCAN", "program": "dft", "known_error": "In our tests on 74 crystals, 83 quadrupole couplings of various elements lay typically 10% from the measured ones, and within 25% four times in five, though small ones can be far off."}, "notes": ["The gradients are for atoms at rest. Vzz is the tensor's principal value of largest size. A coupling is the size of eQVzz/h, for the isotope's tabulated quadrupole moment Q (Stone, IAEA, INDC(NDS)-0833, 2021).", "Spin–orbit coupling is left out, which can move the gradients at and beside Sn. In our tests it moved some heavy elements' by next to nothing, and Bi's in Bi₂Se₃ by over half."], "caution": "Some of these results are doubtful; see the notes after them.", "structure": {"cell": {"a": 4.591, "c": 5.258}, "sites": [["Ba", "1a", 0, 0, 0], ["Ga", "1b", "1/3", "2/3", 0.4231], ["Sn", "1c", "2/3", "1/3", 0.5335]], "relaxed_in": "r²SCAN", "starting_structure": "a calculated one from the Alexandria database"}, "values": {"sites": {"Ba": {"Vzz_1e21_V_per_m2": 1.84, "asymmetry": 0.0, "isotope": "137Ba", "quadrupole_coupling_size_MHz": 10.5, "highest_NQR_line_MHz": 5.26}, "Ga": {"Vzz_1e21_V_per_m2": 0.95, "asymmetry": 0.0, "Vzz_axis": "along c", "isotope": "69Ga", "quadrupole_coupling_size_MHz": 3.94, "highest_NQR_line_MHz": 1.97}, "Sn": {"Vzz_1e21_V_per_m2": -4.9, "asymmetry": 0.0}}}, "ground_state": {"method": "r²SCAN", "program": "dft", "energy_above_hull_meV_per_atom": 9, "magnetic_order": "none"}, "notes_on_the_results": {"notes": ["By Löwdin's projections, Ga's p orbital along the axis of Vzz holds 0.80 electrons, and the two across it 0.72 each on average. These counts move charge from anions to cations, so they compare only between sites with like neighbours, and to about 0.03 electron. In our tests an imbalance of under 0.2 electron followed the gradient poorly.", "At Ba and Sn, a coarser mesh of k-points may change the gradient by up to a quarter, or by 0.04 × 10²¹ V/m² where it is small.", "The remaining notes are on the crystal's structure and ground state.", "The crystal lies 9 meV per atom above another structure of this formula, one built by analogy with a form of BaGaGe, in space group P6_3/mmc."]}, "run_times": {"this_property": ["r²SCAN single point with electric field gradients (3 atoms, 12,348 k-points): 42 s on 16 vCPUs (Intel Xeon).", "r²SCAN single point with electric field gradients (3 atoms, 5,184 k-points): 79 s on 4 vCPUs (Intel Xeon).", "r²SCAN single point (3 atoms, 2,250 k-points): 47 s on 4 vCPUs (Intel Xeon).", "Together these used 20 vCPU-minutes."]}}